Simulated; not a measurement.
{"formula": "C30H26Cu3N4O10", "space_group": "P-1", "property": "relaxed structure and formation energy", "method": {"name": "r²SCAN+rVV10", "program": "dft", "known_error": "On molecular and organic crystals with hydrogen in our tests, none with a Hubbard U, it put 14 formation energies 0.1 eV per atom below their measured enthalpies, and made volumes 5% too small, on average. Its competing phases and elements may have used any of our builds. Put on one zero, their energies agreed within 0.13 meV per atom in nine of ten, but about one magnetic run in fifty ended in another state."}, "notes": ["The hull is built from a list of measured and predicted phases of these elements, in the same method. Most of those were relaxed by a learned potential and then loosely by DFT, which in a few left the potential's cell as it was.", "In our tests the cohesive energies of 22 transition metals missed by 0.4 eV per atom on average, and a compound carries its elements' errors in proportion.", "The formation energy leaves out zero-point energy, which matters with so much hydrogen.", "An organic compound can lie far above the hull and still keep, since its bonds change only over high barriers.", "The groups are judged by their atoms' distances, and leave out bonds to metals.", "A label such as N1 counts that element's sites, in the structure's order.", "The formation energy is relative to N₂ molecules, H₂ molecules, fcc Cu, graphite and O₂ molecules.", "Our list of phases has no other structure of this formula, so none was compared.", "r²SCAN binds monovalent Cu in oxides too weakly against divalent Cu and the metal, by about 0.1 eV for each Cu atom in our test against measurement. So it makes Cu₂O unstable against CuO and Cu, though the real one is stable.", "Without a U, the gap in r²SCAN+rVV10 of a compound with moments on an open d shell can be several times too narrow.", "r²SCAN+rVV10 can choose the wrong magnetic order, or give one to a crystal that really has none."], "caution": "Some of these results are doubtful; see the notes after them.", "structure": {"cell": {"a": 7.756, "b": 10.124, "c": 10.158, "alpha": 112.21, "beta": 94.37, "gamma": 106.36}, "sites": [["N", "2i", 0.155, 0.1543, 0.1969], ["N", "2i", 0.3031, 0.1283, 0.2542], ["H", "2i", 0.1066, 0.5517, 0.4133], ["H", "2i", 0.0596, 0.8355, 0.3142], ["H", "2i", 0.0715, 0.3195, 0.9176], ["H", "2i", 0.1425, 0.9982, 0.698], ["H", "2i", 0.1658, 0.3739, 0.6088], ["H", "2i", 0.2494, 0.3725, 0.3553], ["H", "2i", 0.2971, 0.3673, 0.8845], ["H", "2i", 0.2646, 0.2298, 0.4613], ["H", "2i", 0.3157, 0.1593, 0.9313], ["H", "2i", 0.2619, 0.3793, 0.0591], ["H", "2i", 0.2797, 0.7235, 0.1817], ["H", "2i", 0.4504, 0.5568, 0.7937], ["H", "2i", 0.4451, 0.2771, 0.6791], ["Cu", "1a", 0, 0, 0], ["Cu", "2i", 0.4024, 0.9902, 0.1224], ["C", "2i", 0.0127, 0.6688, 0.7658], ["C", "2i", 0.0142, 0.5251, 0.6703], ["C", "2i", 0.1394, 0.2872, 0.2641], ["C", "2i", 0.1667, 0.7648, 0.8781], ["C", "2i", 0.1683, 0.4853, 0.6817], ["C", "2i", 0.1777, 0.8293, 0.3727], ["C", "2i", 0.2081, 0.3142, 0.942], ["C", "2i", 0.2047, 0.8855, 0.5218], ["C", "2i", 0.3031, 0.7683, 0.2993], ["C", "2i", 0.3272, 0.7255, 0.8865], ["C", "2i", 0.3267, 0.5862, 0.7871], ["C", "2i", 0.3538, 0.181, 0.3954], ["C", "2i", 0.3611, 0.8857, 0.605], ["C", "2i", 0.455, 0.7662, 0.3762], ["C", "2i", 0.4874, 0.824, 0.5302], ["O", "2i", 0.0861, 0.9446, 0.5942], ["O", "2i", 0.1742, 0.8962, 0.9812], ["O", "2i", 0.1935, 0.1596, 0.8974], ["O", "2i", 0.3774, 0.9461, 0.7447], ["O", "2i", 0.4723, 0.8293, 0.989]], "relaxed_in": "r²SCAN+rVV10", "before_relaxation": {"source": "a measured one from the Crystallography Open Database", "space_group": "P-1", "cell": {"a": 7.902, "b": 10.233, "c": 10.444, "alpha": 112.28, "beta": 95.37, "gamma": 104.86}, "sites": [["N", "2i", 0.1476, 0.1521, 0.1943], ["N", "2i", 0.3004, 0.1282, 0.2508], ["H", "2i", 0.0694, 0.5315, 0.3937], ["H", "2i", 0.0872, 0.8236, 0.3272], ["H", "2i", 0.0915, 0.3234, 0.9368], ["H", "2i", 0.145, 0.987, 0.681], ["H", "2i", 0.1851, 0.4053, 0.6266], ["H", "2i", 0.2236, 0.354, 0.3311], ["H", "2i", 0.2548, 0.3358, 0.8627], ["H", "2i", 0.2697, 0.2171, 0.4411], ["H", "2i", 0.286, 0.157, 0.925], ["H", "2i", 0.2863, 0.371, 0.0244], ["H", "2i", 0.2955, 0.7281, 0.2131], ["H", "2i", 0.4377, 0.5695, 0.7968], ["H", "2i", 0.4547, 0.273, 0.6584], ["Cu", "1a", 0, 0, 0], ["Cu", "2i", 0.4027, 0.9927, 0.1201], ["C", "2i", 0.0243, 0.6756, 0.7708], ["C", "2i", 0.0307, 0.5352, 0.6766], ["C", "2i", 0.1288, 0.2818, 0.2588], ["C", "2i", 0.1733, 0.7699, 0.8796], ["C", "2i", 0.1825, 0.4979, 0.6886], ["C", "2i", 0.1891, 0.8246, 0.3804], ["C", "2i", 0.2067, 0.3092, 0.9338], ["C", "2i", 0.2145, 0.8828, 0.5252], ["C", "2i", 0.3142, 0.7667, 0.3114], ["C", "2i", 0.3328, 0.7326, 0.8886], ["C", "2i", 0.334, 0.596, 0.7922], ["C", "2i", 0.3461, 0.1767, 0.3876], ["C", "2i", 0.3707, 0.886, 0.608], ["C", "2i", 0.4635, 0.7669, 0.3882], ["C", "2i", 0.496, 0.8272, 0.5382], ["O", "2i", 0.0943, 0.9399, 0.5925], ["O", "2i", 0.1773, 0.9013, 0.9811], ["O", "2i", 0.1888, 0.1594, 0.9008], ["O", "2i", 0.3866, 0.9491, 0.7447], ["O", "2i", 0.4742, 0.835, 0.9888]]}}, "values": {"formation_energy_eV_per_atom": -0.222, "energy_above_hull_meV_per_atom": 274, "cohesive_energy_eV_per_atom": 5.04, "band_gap_eV": 0.79, "gap_is_direct": false, "least_direct_gap_eV": 0.86, "density_g_per_cm3": 1.9, "volume_Å3_per_atom": 9.5, "magnetic_order": "ferrimagnetic", "kind_of_order_is_decided_in_this_method": false, "net_moment_μB_per_formula_unit": 1.0, "covalent_groups_of_non_metals_per_formula_unit": {"C14H9N2O4": 2, "CH4O": 2}, "dimensions_of_bonding": 1, "is_polar": false, "nearest_neighbours_Å": {"H–O": 0.98, "H–C": 1.08, "C–O": 1.29, "N–C": 1.3, "C–C": 1.37, "Cu–O": 1.88}, "neighbours": {"N1 and N2": "1 C at 1.30 to 1.31 Å, 1 N at 1.38 Å (C–N–N 117 to 119°) and 1 Cu at 1.92 to 2.02 Å", "H1, H2, H3, H5, H6, H7, H8, H10, H11, H12 and H13": "1 C at 1.08 to 1.10 Å", "H4": "1 O at 0.98 Å, facing 1 O at 1.99 Å (O–H···O 155°)", "H9": "1 O at 0.98 Å, facing 1 O at 1.73 Å (O–H···O 173°)", "Cu1": "4 O (2 at 1.91 and 2 at 2.47 Å) and 2 N at 2.02 Å [CuO₄N₂ octahedron, uneven bonds, angles 87 to 93°]", "Cu2": "4 O (1 at 1.88, 2 at 1.93 and 1 at 2.51 Å) and 1 N at 1.92 Å", "C1 and C15": "3 C at 1.40 to 1.42 Å", "C2, C5, C6, C9, C11 and C14": "1 H at 1.08 to 1.09 Å and 2 C at 1.37 to 1.42 Å (C–C–C 120 to 121°)", "C3 and C12": "1 H at 1.09 Å, 1 N at 1.30 to 1.31 Å and 1 C at 1.42 Å (N–C–C 126°)", "C4, C8, C10 and C13": "1 O at 1.29 to 1.35 Å and 2 C at 1.38 to 1.42 Å", "C7": "3 H (2 at 1.09 and 1 at 1.10 Å) and 1 O at 1.42 Å", "O1": "1 H at 0.98 Å and 1 C at 1.35 Å", "O2": "1 C at 1.33 Å and 2 Cu at 1.91 and 1.93 Å", "O3": "1 H at 0.98 Å, 1 C at 1.42 Å and 1 Cu at 2.47 Å (C–O–Cu 121°)", "O4": "1 C at 1.29 Å and 1 Cu at 1.88 Å (C–O–Cu 124°)", "O5": "1 C at 1.34 Å and 2 Cu at 1.93 and 2.51 Å"}, "shortest_distances_of_other_pairs_Å": {"Cu–C": 2.71, "Cu–Cu": 3.05}, "lowest_mixture_of_other_formulas": [{"formula": "C", "share_of_atoms": 0.39}, {"formula": "(NH4)2CO3·H2O", "space_group": "Pnma", "share_of_atoms": 0.349, "formation_energy_eV_per_atom": -0.855, "structure_is_from": "OQMD"}, {"formula": "H2O", "space_group": "R-3", "share_of_atoms": 0.123, "formation_energy_eV_per_atom": -1.067, "structure_is_from": "the Materials Project"}, {"formula": "NH3·H2O", "space_group": "Pbca", "share_of_atoms": 0.096, "formation_energy_eV_per_atom": -0.675}, {"formula": "Cu", "share_of_atoms": 0.041}], "energy_above_that_mixture_meV_per_atom": 274}, "measured": ["Measured at 298 K: a = 7.902 Å, b = 10.233 Å, c = 10.444 Å, α = 112.28°, β = 95.37° and γ = 104.86° (Zhang et al., Acta Crystallographica C, 2012; COD 2018445). The relaxed volume is 6.0% smaller. In the measured cell, the relaxed fractional coordinates put every atom but H within 0.16 Å of its measured place, and every H within 0.42 Å. A measured place of H is often rough, above all where it was found with X-rays, which hardly see H and put it too near the atom that it is bonded to."], "notes_on_the_results": {"notes": ["DFT reaches this structure both by itself and after a learned potential has taken the relaxation's first steps. No distortion of lower symmetry was looked for, except any that an order of spins or orbitals brings, so the crystal may be unstable against one.", "Its volume ends 6% smaller than in the measured structure from which it began. The calculation leaves out thermal and zero-point expansion.", "Through its 2 N and 4 O, Cu1 shares corners with 2 Cu (Cu–O–Cu 119°). Through its 1 N and 4 O, Cu2 shares an edge with 1 Cu, and a corner with 1 Cu (Cu–O–Cu 119°). That count leaves out C.", "The strongest bonds, judged by their lengths, form chains, and the shortest contact between those is H–H at 2.03 Å. Between atoms other than H it is O–O at 2.96 Å.", "The magnetic order is undecided, since the lowest states are too close to rank with confidence.", "The band gap runs from the top of the valence bands at the zone-boundary point k = (0.5, −0.5, 0) in the minority spin to the bottom of the conduction bands at the zone-boundary point k = (0.5, 0, −0.5) in the other. The least direct gap within one spin lies at the zone-boundary point k = (0.5, 0, −0.5). Here k is in the reciprocal axes of the conventional cell."]}, "run_times": {"relaxation_and_ground_state": ["The learned potential PET-MAD, first guess at the structure, which DFT may not use (73 atoms): 82 s on 4 vCPUs (AMD EPYC).", "r²SCAN+rVV10 single point, 28 runs: from 20 s (73 atoms, 12 k-points, spin-polarised) to 2.5 min (73 atoms, 96 k-points, spin-polarised) on 16 vCPUs, summing to 22 min.", "r²SCAN+rVV10 relaxation, 8 runs (spin-polarised): from 39 s (73 atoms, 36 k-points, 2 steps) to 6.3 min (146 atoms, 18 k-points, 15 steps) on 16 vCPUs (AMD EPYC), summing to 21 min.", "r²SCAN+rVV10 single point with band energies, 2 runs (73 atoms, 96 k-points, spin-polarised): 2.0 min (bands at 46 k-points) and 3.4 min (bands at 141 k-points) on 16 vCPUs (AMD EPYC).", "Together these used 13 vCPU-hours."]}}